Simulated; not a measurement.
{"formula": "LuPtBi", "space_group": "F-43m", "property": "the elastic constants, and the bulk, shear and Young's moduli, in a hybrid", "method": {"name": "small strains in a hybrid, starting from the crystal as relaxed in PBE0", "program": "dft", "run_in": "PBE0", "as_run": ["The DFT code strained the relaxed crystal in PBE0. Its stresses are corrected for a coarse k-mesh by runs of r²SCAN. r²SCAN has next to no gap there, so a second coarse mesh checks that correction. With unscreened exchange a metal's shear constants may be further off."], "in_general": "The crystal is strained slightly along each independent direction, in the hybrid that relaxed it and its own magnetic order. Each cell's atoms are relaxed on a coarse k-mesh, and r²SCAN's change of stress on a fine one corrects for that, except in a magnetic or correlated insulator, or where a strain nearly closes r²SCAN's gap. The moduli are Hill's means at 0 K. The DFT code relaxes the crystal and each strained cell's atoms, and gives the stresses. Our own scripts combine them and fit the constants.", "caveats": ["Those differ slightly, which adds to the error of any difference between the runs, and can by itself fail a check."]}, "caution": "Some of these results are doubtful; see the notes after them.", "structure": {"cell": {"a": 6.619}, "sites": [["Lu", "4a", 0, 0, 0], ["Pt", "4c", 0.25, 0.25, 0.25], ["Bi", "4b", 0.5, 0.5, 0.5]], "relaxed_in": "PBE0", "starting_structure": "a calculated one from the Materials Project"}, "values": {"bulk_modulus_in_GPa": 104, "shear_modulus_in_GPa": 51, "Young's_modulus_in_GPa": 131}, "notes_on_the_results": {"notes": ["The DFT code strained the relaxed crystal in PBE0. Its stresses are corrected for a coarse k-mesh by runs of r²SCAN. r²SCAN has next to no gap there, so a second coarse mesh checks that correction. With unscreened exchange a metal's shear constants may be further off.", "Elastic constants in GPa (atoms relaxed under strains of about 2%): C₁₁ = 166, C₁₂ = 72.3, C₄₄ = 53.9.", "A polycrystal, by Hill's mean: bulk modulus 104 GPa, shear modulus 51.0 GPa, Young's modulus 131 GPa, Poisson's ratio 0.29.", "With 512 k-points on the coarse mesh in place of 343, the bulk and shear moduli are 103 and 50.8 GPa, and single strains' stiffnesses move by up to 1%.", "Held at PBE0's lattice and not its own, and with its atoms relaxed, r²SCAN gives a bulk modulus of 104 GPa and a shear modulus of 46.9 GPa."], "on_the_method": {"caveats": ["With 512 k-points on the coarse mesh in place of 343, the bulk and shear moduli are 103 and 50.8 GPa, and single strains' stiffnesses move by up to 1%."]}}, "run_times": {"this_calculation": ["r²SCAN relaxation in a fixed cell for the elastic constants (3 atoms, 16×16×16 k-mesh, 1 step): 18 s on 4 vCPUs (AMD EPYC).", "r²SCAN relaxation in a fixed cell for the elastic constants, 2 runs (3 atoms, 16×16×16 k-mesh): 2.2 min (4 steps) and 2.2 min (5 steps) on 16 vCPUs (Intel Xeon).", "PBE0 relaxation in a fixed cell for the elastic constants (3 atoms, 7×7×7 k-mesh, 2 steps): 41 s on 16 vCPUs (Intel Xeon).", "PBE0 relaxation in a fixed cell for the elastic constants (3 atoms, 7×7×7 k-mesh, 5 steps): 6.1 min on 16 vCPUs (AMD EPYC).", "r²SCAN single point for the elastic constants, 4 runs (3 atoms): from 7 s to 13 s (both of those: 7×7×7 k-mesh) on 4 vCPUs, summing to 38 s.", "r²SCAN single point for the elastic constants, 2 runs (3 atoms, 16×16×16 k-mesh): 49 to 84 s each on 4 vCPUs.", "PBE0 single point for the elastic constants (3 atoms, 8×8×8 k-mesh): 42 s on 16 vCPUs (Intel Xeon).", "PBE0 single point for the elastic constants (3 atoms, 8×8×8 k-mesh): 67 s on 16 vCPUs (AMD EPYC).", "Together these used 3.7 vCPU-hours."]}}